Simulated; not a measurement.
{"formula": "NiZn8", "space_group": "I4/mmm", "property": "relaxed structure and formation energy", "method": {"name": "r²SCAN", "program": "dft", "known_error": "On alloys and other crystals with few anions or none in our tests, it missed measured formation enthalpies by 0.05 eV per atom and volumes by 1.5% on average. Its competing phases and elements may have used any of our builds. Put on one zero, their energies agreed within 0.13 meV per atom in nine of ten, but about one magnetic run in fifty ended in another state."}, "notes": ["A learned potential took the relaxation's first steps, and DFT finished it. No distortion of lower symmetry was looked for, except any that an order of spins or orbitals brings, so the crystal may be unstable against one.", "The hull is built from a list of measured and predicted phases of these elements, in the same method. Most of those were relaxed by a learned potential and then loosely by DFT, which in a few left the potential's cell as it was.", "In our tests the cohesive energies of 22 transition metals missed by 0.4 eV per atom on average, and a compound carries its elements' errors in proportion.", "The states at the Fermi level are averaged over about 0.1 eV.", "A label such as Zn1 counts that element's sites, in the structure's order.", "The formation energy is relative to ferromagnetic fcc Ni and hcp Zn.", "Our list of phases has no other structure of this formula, so none was compared."], "values": {"formation_energy_eV_per_atom": -0.051, "energy_above_hull_meV_per_atom": 71, "cohesive_energy_eV_per_atom": 1.88, "band_gap_eV": 0.0, "states_at_fermi_level_per_eV_per_atom": 0.22, "unenhanced_sommerfeld_coefficient_mJ_per_K2_per_mol_of_atoms": 0.51, "density_g_per_cm3": 8.06, "volume_Å3_per_atom": 13.32, "magnetic_order": "none", "dimensions_of_bonding": 3, "is_polar": false, "nearest_neighbours_Å": {"Zn–Zn": 2.61, "Ni–Zn": 2.62}, "neighbours": {"Ni": "12 Zn (8 at 2.62 and 4 at 2.64 Å) [cuboctahedron]", "Zn1": "10 Zn at 2.61 to 2.73 Å and 2 Ni at 2.62 Å [cuboctahedron]", "Zn2": "11 Zn at 2.64 to 2.74 Å and 1 Ni at 2.64 Å [cuboctahedron]"}, "shortest_distances_of_other_pairs_Å": {"Ni–Ni": 3.72}, "lowest_mixture_of_other_formulas": [{"formula": "Ni3Zn22", "space_group": "C2/m", "share_of_atoms": 0.926, "formation_energy_eV_per_atom": -0.132, "structure_is_from": "the Materials Project"}, {"formula": "Zn", "share_of_atoms": 0.074}], "energy_above_that_mixture_meV_per_atom": 71}, "structure": {"cell": {"a": 8.03, "c": 3.719}, "sites": [["Ni", "2a", 0, 0, 0], ["Zn", "8h", 0.3377, 0.3377, 0], ["Zn", "8i", 0.3293, 0, 0]], "relaxed_in": "r²SCAN", "before_relaxation": {"source": "a calculated one from the Alexandria database", "space_group": "I4/mmm", "cell": {"a": 8.121, "c": 3.849}, "sites": [["Ni", "2a", 0, 0, 0], ["Zn", "8h", 0.3382, 0.3382, 0], ["Zn", "8i", 0.3291, 0, 0]]}}, "notes_on_the_results": {"notes": ["No lower state came from starting with parallel or opposed spins."]}, "run_times": {"relaxation_and_ground_state": ["The learned potential PET-OMat, first guess at the structure, which DFT may not use (9 atoms): 13 s on 4 vCPUs (AMD EPYC).", "r²SCAN single point, 8 runs: from 6 s (9 atoms, 320 k-points, light settings) to 20 s (18 atoms, 160 k-points, spin-polarised, light settings) on 4 vCPUs, summing to 90 s.", "r²SCAN single point, 2 runs (18 atoms, spin-polarised, light settings): 7 s (160 k-points) and 11 s (180 k-points) on 16 vCPUs (AMD EPYC).", "r²SCAN relaxation (9 atoms, 320 k-points, 6 steps): 13 s on 4 vCPUs (AMD EPYC).", "r²SCAN relaxation (9 atoms, 1,029 k-points, 5 steps): 12 s on 16 vCPUs (Intel Xeon).", "r²SCAN single point with band energies (9 atoms, 375 k-points, bands at 229 k-points): 8 s on 16 vCPUs (AMD EPYC).", "Together these used 18 vCPU-minutes."]}}